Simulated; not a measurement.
{"formula": "VSe3", "space_group": "P2_1/m", "property": "band gap", "method": {"name": "HSE06, without phonons or spin–orbit coupling", "program": "dft", "known_error": "In our tests HSE06 left no gap in two magnets that are measured to have one of about 1 eV or more."}, "notes": ["The calculation keeps the crystal's symmetry, so it could miss a gap that needs orbitals or charges to order, or atoms to pair.", "The remaining notes are on the crystal's structure and ground state.", "Without a U, r²SCAN+rVV10 can turn an insulating sulfide or selenide with moments into a metal, as r²SCAN did GaV₄S₈ in our tests, though most such metals had no gap in HSE06 either.", "r²SCAN+rVV10 can give a metal moments that are too large, or that the real one lacks, and can choose the wrong order."], "caution": "The crystal's structure or ground state is in some doubt; see the notes after the results.", "structure": {"cell": {"a": 9.854, "b": 3.375, "c": 15.349, "beta": 108.36}, "sites": [["V", "2e", 0.1507, 0.25, 0.1167], ["V", "2e", 0.1792, 0.25, 0.7919], ["V", "2e", 0.7968, 0.25, 0.4635], ["Se", "2e", 0.023, 0.25, 0.2442], ["Se", "2e", 0.0553, 0.25, 0.5902], ["Se", "2e", 0.0542, 0.25, 0.9341], ["Se", "2e", 0.2504, 0.25, 0.425], ["Se", "2e", 0.4079, 0.25, 0.5756], ["Se", "2e", 0.6737, 0.25, 0.0968], ["Se", "2e", 0.6741, 0.25, 0.9138], ["Se", "2e", 0.6924, 0.25, 0.28], ["Se", "2e", 0.7026, 0.25, 0.7655]], "relaxed_in": "r²SCAN+rVV10", "starting_structure": "a guess, made by putting other elements into another crystal's structure, and relaxing or resizing it with learned potentials"}, "values": {"band_gap_eV": 0.0}, "ground_state": {"method": "r²SCAN+rVV10", "program": "dft", "energy_above_hull_meV_per_atom": 66, "band_gap_eV": 0.0, "magnetic_order": "antiferromagnetic"}, "notes_on_the_results": {"notes": ["The remaining notes are on the crystal's structure and ground state.", "Another structure of this formula, one built by analogy with a form of TaSe₃, in space group P2_1/m too but with its atoms arranged differently, lies 18 meV per atom below the crystal.", "In its magnetic order, a distortion shifts atoms by up to 0.01 Å, which is averaged out in the structure that is given."]}, "run_times": {"this_property": ["HSE06 single point with band energies (48 atoms, 6 k-points, bands at 3 k-points, spin-polarised): 2.6 min on 32 vCPUs (AMD EPYC).", "PBEsol+U single point, 8 runs (48 atoms, 4 k-points, spin-polarised): 35 to 62 s each on 4 vCPUs, summing to 6.2 min.", "PBEsol+U search for the lowest filling of the orbitals (48 atoms, 4 k-points, spin-polarised, light settings): 9.0 min on 16 vCPUs (AMD EPYC).", "HSE06 single point (48 atoms, 6 k-points, spin-polarised): 94 s on 32 vCPUs (AMD EPYC).", "Together these used 5.1 vCPU-hours."]}}